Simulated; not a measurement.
{"formula": "Gd3BiSn4O14", "space_group": "R-3m", "property": "relaxed structure and formation energy", "method": {"name": "r²SCAN", "program": "dft", "known_error": "On oxides and halides in our tests, it missed measured formation enthalpies by 0.07 eV per atom and volumes by 1% on average. Its competing phases and elements may have used any of our builds. Put on one zero, their energies agreed within 0.13 meV per atom in nine of ten, but about one magnetic run in fifty ended in another state."}, "notes": ["A learned potential took the relaxation's first steps, and DFT finished it. No distortion of lower symmetry was looked for, except any that an order of spins or orbitals brings, so the crystal may be unstable against one.", "The values with spin–orbit coupling rest on a further run, with no atom moved and the spins started along c. All the others leave it out. In our tests on four compounds of Pb, formation energies lay 0.12 eV per atom below measured enthalpies on average without the coupling, and 0.03 below with it.", "The hull is built from a list of measured and predicted phases of these elements, in the same method. Most of those were relaxed by a learned potential and then loosely by DFT, which in a few left the potential's cell as it was.", "Without spin–orbit coupling, which lowers free atoms of Tl, Pb, Bi and Po, the cohesive energy is too high.", "A label such as Sn1 counts that element's sites, in the structure's order.", "Our list of phases has no other structure of this formula, so none was compared.", "r²SCAN can choose the wrong magnetic order, or give one to a crystal that really has none."], "caution": "Some of these results are doubtful; see the notes after them.", "values": {"formation_energy_eV_per_atom": -2.506, "energy_above_hull_meV_per_atom": 4, "cohesive_energy_eV_per_atom": 5.56, "band_gap_eV": 3.71, "gap_is_direct": false, "least_direct_gap_eV": 3.86, "density_g_per_cm3": 7.88, "volume_Å3_per_atom": 13.21, "magnetic_order": "ferrimagnetic", "kind_of_order_is_decided_in_this_method": false, "net_moment_μB_per_formula_unit": 7.0, "formation_energy_with_spin_orbit_eV_per_atom": -2.478, "band_gap_with_spin_orbit_eV": 3.68, "dimensions_of_bonding": 3, "is_polar": false, "nearest_neighbours_Å": {"Sn–O": 2.06, "Gd–O": 2.26, "Bi–O": 2.32}, "neighbours": {"Gd": "8 O (2 at 2.26, 2 at 2.52 and 4 at 2.55 Å)", "Bi": "8 O (2 at 2.32 and 6 at 2.57 Å)", "Sn1 and Sn2": "6 O at 2.06 Å [SnO₆ octahedron, angles 81 to 99°]", "O1": "3 Gd at 2.26 Å and 1 Bi at 2.32 Å", "O2": "2 Sn at 2.06 Å (129° apart), 1 Gd at 2.52 Å and 1 Bi at 2.57 Å", "O3": "2 Sn at 2.06 Å (129° apart) and 2 Gd at 2.55 Å"}, "shortest_distances_of_other_pairs_Å": {"Gd–Bi": 3.71, "Gd–Sn": 3.71, "Sn–Sn": 3.71, "Gd–Gd": 3.72, "Bi–Sn": 3.72}, "lowest_mixture_of_other_formulas": [{"formula": "Gd2Sn2O7", "space_group": "Fd-3m", "share_of_atoms": 0.75, "formation_energy_eV_per_atom": -2.802, "structure_is_from": "the Materials Project"}, {"formula": "Bi2Sn2O7", "space_group": "Cc", "share_of_atoms": 0.25, "formation_energy_eV_per_atom": -1.634, "structure_is_from": "OQMD"}], "energy_above_that_mixture_meV_per_atom": 4}, "structure": {"cell": {"a": 7.447, "c": 18.151}, "sites": [["Gd", "9d", 0.5, 0, 0.5], ["Bi", "3a", 0, 0, 0], ["Sn", "3b", 0, 0, 0.5], ["Sn", "9e", 0.5, 0, 0], ["O", "6c", 0, 0, 0.1278], ["O", "18h", 0.1382, 0.8618, 0.6959], ["O", "18h", 0.1398, 0.8602, 0.445]], "relaxed_in": "r²SCAN", "before_relaxation": {"source": "a guess, made by putting other elements into another crystal's structure, and relaxing or resizing it with learned potentials", "space_group": "R-3m", "cell": {"a": 7.449, "c": 18.166}, "sites": [["Gd", "9d", 0.5, 0, 0.5], ["Bi", "3a", 0, 0, 0], ["Sn", "3b", 0, 0, 0.5], ["Sn", "9e", 0.5, 0, 0], ["O", "6c", 0, 0, 0.128], ["O", "18h", 0.1385, 0.8615, 0.6957], ["O", "18h", 0.1402, 0.8598, 0.4452]]}}, "notes_on_the_results": {"notes": ["Through its 8 O, Gd shares edges with 4 Gd, 2 Bi and 6 Sn. Through its 8 O, Bi shares edges with 6 Gd and 6 Sn. Through its 6 O, Sn1 shares edges with 6 Gd, and corners with 6 Sn (Sn–O–Sn 129°). Through its 6 O, Sn2 shares edges with 4 Gd and 2 Bi, and corners with 6 Sn (Sn–O–Sn 129°).", "The formation energy is relative to ferromagnetic hcp Gd, rhombohedral Bi, grey Sn and O₂ molecules.", "The relaxed crystal is itself among the listed phases, one built by analogy with a form of Y₃BiSn₄O₁₄.", "The magnetic order is undecided, since the lowest states are too close to rank with confidence.", "The gap depends on the order: in r²SCAN and on the same k-points, another state, with opposed spins and no net moment, has a gap that is 0.05 eV wider.", "The band gap is indirect, from a point near k = (0.1, 0.34, 1.3) to Γ. Both edges of the gap belong to the majority spin. The least direct gap within one spin lies at Γ. Here k is in the reciprocal axes of the conventional cell.", "Without spin–orbit coupling, a wide gap in r²SCAN of an oxide of Bi is typically within about 10% of the measured edge of absorption."]}, "run_times": {"relaxation_and_ground_state": ["The learned potential PET-OMat, first guess at the structure, which DFT may not use (22 atoms): 11 s on 4 vCPUs (AMD EPYC).", "r²SCAN single point, 5 runs (22 atoms, spin-polarised): from 15 s (3×3×3 k-mesh, light settings) to 22 s (4×4×4 k-mesh, light settings) on 4 vCPUs (Intel Xeon), summing to 95 s.", "r²SCAN single point, 9 runs (spin-polarised): from 8 s (44 atoms, 25 k-points, light settings) to 33 s (44 atoms, 64 k-points) on 16 vCPUs (Intel Xeon), summing to 2.6 min.", "r²SCAN relaxation (22 atoms, 3×3×3 k-mesh, spin-polarised, 4 steps): 9 s on 16 vCPUs (AMD EPYC).", "r²SCAN single point with band energies, 4 runs (22 atoms, spin-polarised): from 11 s (3×3×3 k-mesh, bands at 17 k-points) to 26 s (128 k-points, bands at 34 k-points) on 16 vCPUs (Intel Xeon), summing to 80 s.", "r²SCAN+SOC single point with band energies (22 atoms, 3×3×3 k-mesh, bands at 17 k-points): 46 s on 16 vCPUs (Intel Xeon).", "Together these used 85 vCPU-minutes."]}}